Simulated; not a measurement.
{"step": "AlHI* → AlH* + I*", "face": "Cu(111)", "about": "Part of a network of reactions for the thermal atomic layer deposition of Cu on itself. The slab was cut from the crystal at rev-vdW-DF2's lattice (a = 3.608 Å), and is 6.2 Å thick, with its lowest 50% of atoms held. In rev-vdW-DF2's tests of this slab with Cl, CO and an adatom, a finer k-mesh than the energies' moved an energy of adsorption by up to 0.02 eV (1.4%), a wider cell (where the site was the same) by 0.03 eV (2.2%), and more held layers by 0.04 eV (3.0%), where the percentages are of those energies' mean size.", "method": "Plane-wave PAW DFT in our DFT code. rev-vdW-DF2 made the structures and vibrations, from starts that learned potentials proposed, and r²SCAN+rVV10, optB88-vdW and RPBE are single points on those structures. optB88-vdW is close kin to rev-vdW-DF2, so their agreement shows little, and RPBE has no dispersion, so it binds large fragments too weakly. A star marks what is adsorbed. Each fragment is alone in its cell on a clean face, where a film that grows is crowded and rough. Energies are electronic, with no zero-point energy unless they say so. The slab is Cu64, with its lowest 32 atoms held, in a cell of 0.90 nm² by 22.5 Å, with a dipole correction. Its k-mesh is 2×2 shifted for structures and 4×4 shifted for energies, which are extrapolated from a Gaussian smearing of 0.2 eV. Each energy had a search for lower electronic states. rev-vdW-DF2's also tested for a magnet, and the other methods have spin only where it found one. Wavenumbers are with the slab held still, so by the reduced mass the stretch of a bond to one of its atoms is too low, by up to about half where that atom is much the lighter. Reactants and products are each at their lowest found, and apart, from runs that aren't among those timed here. Atoms count as bonded within 1.22 times the sum of their covalent radii plus 0.1 Å, and hollows of different stacking aren't told apart.", "search": "The learned potential PET-MAD began 18 scans and 40 guesses with the bonds half made, and refined the lowest, which it also tried at 24 other places. Another learned potential climbed from 32 copies of the lowest tops. DFT tried 2 of the lowest paths, and a lower one may exist. Moves between sites and conformers are taken to be faster than the step. One calculator jumped between all these structures, which is the likely cause of any warning on its trajectory's energy.", "known_errors": ["Against 15 barriers of small molecules on Ru, Rh, Ir and NiAl, derived from measurements (three are those of functionals that match molecular beams, one of them RPBE), the mean absolute error was 0.41 eV (46% of the mean size) in rev-vdW-DF2, 0.50 (55%) in r²SCAN+rVV10, 0.35 (39%) in optB88-vdW and 0.16 (18%) in RPBE. On average rev-vdW-DF2 put the 7 from the gas 0.56 eV (77%) too low, the 5 splittings on the surface 0.29 eV (31%) too low and the 3 recombinations 0.28 eV (22%) too high. In rev-vdW-DF2, 29 differences between them of over 0.2 eV (0.87 on average) were 58% off, and 86% had the right sign. So rev-vdW-DF2 missed our pass mark (0.2 eV and 25%, with differences under 50% off and 85% right in sign). RPBE met it. Trends between faces are barely tested. No measured case had a halogen, a precursor or a large ligand, or was on Mo or a silicide.", "In all 26 whole reactions that were checked against tabulated enthalpies (of metal halides, carbonyls and RuO₄), all four methods put the way from the gaseous precursor to the film too far uphill, by a mean 1.6 to 1.9 eV a molecule (47% to 57% of the mean size). Their spread doesn't show this error, and how it's shared among the steps is unknown.", "A random 162 steps were searched again on PET-MAD alone, about three times as hard and from another seed. In rev-vdW-DF2 its top was over 0.1 eV lower (about 14% of a typical barrier) in 24, and that much higher in 11. Only 10 of the lower ones were converged saddles that lead to the products, and those were at most 0.5 eV lower.", "As a test of the program alone, VASP made r²SCAN+rVV10 single points on the same structures for 1099 steps of smaller fragments without spin. Its barriers differed from our DFT code's by a mean 0.004 eV (0.6% of their mean size), and by at most 0.03."], "outcome": "The top is a saddle that was converged on DFT's forces, with a negative curvature along its mode. DFT relaxations from its two sides gave the structures before and after it. Those could stop at 0.05 eV/Å, so either may be a shelf and no true minimum.", "top_above_the_reactants_eV": {"rev-vdW-DF2": 0.04, "r²SCAN+rVV10": 0.05, "optB88-vdW": 0.03, "RPBE": 0.03, "range": "0.02 eV, of values near zero (0.02 eV without RPBE)"}, "rates": {"about": "By transition-state theory, at kT/h over the highest in free energy of the top and the two sides, with no tunnelling, diffusion or count of equivalent paths. Where two fragments meet, a constant is per site, and is to be multiplied by both coverages. The adsorbate's atoms vibrate harmonically on a rigid slab, with imaginary modes and those under 50 cm⁻¹ raised to that, which understates the entropy of what is loosely bound.", "°C": [200, 300, 400], "forward": {"rev-vdW-DF2_zero_point_change_to_the_top_eV": 0.0, "rev-vdW-DF2_prefactor_over_the_top_at_300_°C_per_s": "2.1e+12", "log10_rate_constant_per_s": {"rev-vdW-DF2": [12.0, 12.0, 12.1], "r²SCAN+rVV10": [11.9, 12.0, 12.0], "optB88-vdW": [12.0, 12.1, 12.1], "RPBE": [12.0, 12.1, 12.1], "range": [0.1, 0.1, 0.1], "range_without_RPBE": [0.1, 0.1, 0.1]}}, "backward": {"rev-vdW-DF2_zero_point_change_to_the_top_eV": 0.0, "rev-vdW-DF2_prefactor_over_the_top_at_300_°C_per_s": "2.4e+12", "log10_rate_constant_per_s": {"rev-vdW-DF2": [11.7, 11.8, 11.9], "r²SCAN+rVV10": [11.2, 11.4, 11.6], "optB88-vdW": [11.7, 11.9, 11.9], "RPBE": [11.7, 11.8, 11.9], "range": [0.5, 0.5, 0.3], "range_without_RPBE": [0.5, 0.5, 0.3]}}}, "in_rev-vdW-DF2": {"apart": {"AlHI*": "Al to 3 Cu; I to 3 Cu", "AlH*": "Al to 3 Cu", "I*": "I to 3 Cu"}, "along_the_path": {"before": {"eV_against_the_top_on_the_structures_mesh": -0.01, "parting_Al1–I3_Å": 2.94, "bonded": "Al to 3 Cu; I to 3 Cu"}, "top": {"eV_against_the_top_on_the_structures_mesh": 0.0, "parting_Al1–I3_Å": 3.27, "bonded": "Al to 4 Cu; I to 3 Cu"}, "after": {"eV_against_the_top_on_the_structures_mesh": -0.05, "parting_Al1–I3_Å": 4.12, "bonded": "Al to 3 Cu; I to 3 Cu"}}, "at_the_top": {"bonds_to_the_slab_Å": {"Al1–Cu(s)": [2.37, 2.38, 2.73, 2.91], "I3–Cu(s)": [2.7, 2.77, 2.78]}, "own_bonds_Å": {"Al1–H2": 1.59}, "bader_charge_e": 0.62, "bader_charges_e": {"Al1": 1.61, "H2": -0.68, "I3": -0.31}, "work_function_eV": {"clean": 5.02, "with_it": 4.88}, "d_band_centre_of_the_bonded_atoms_when_clean_eV": -2.44, "largest_move_of_a_slab_atom_Å": 0.13, "wavenumbers_cm-1": "35i 31 39 99 142 281 364 429 1866", "structure_Å": "Al1 0.00 0.00 1.91; H2 -0.10 0.07 3.49; I3 1.91 -2.61 2.35; Cu(s) -0.78 -1.08 -0.07; Cu(s) -1.96 1.13 0.07; Cu(s) 1.80 -0.99 0.10; Cu(s) 0.58 1.21 -0.04; Cu(s) 0.53 -3.29 0.05; Cu(s) 3.13 -3.27 0.04"}}, "run_times": ["a search for a fragment's poses with the learned potential PET-MAD (67 atoms): 191 s on 16 vCPUs (Intel Xeon).", "a search for a step's saddles with the learned potential PET-MAD (67 atoms): 976 s on 16 vCPUs (Intel Xeon).", "rev-vdW-DF2 search for a saddle and its ends in our DFT code, with the learned potential PET-MAD choosing the steps, 2 runs (67 atoms): 401 to 451 s each on 16 vCPUs (Intel Xeon).", "rev-vdW-DF2 relaxation of a slab in our DFT code (64 atoms): 33 s on 16 vCPUs (AMD EPYC).", "rev-vdW-DF2 single point on a slab in our DFT code, with a search for lower electronic states, 3 runs (64 to 67 atoms): 61 to 339 s each on 16 vCPUs (AMD EPYC, Intel Xeon).", "r²SCAN+rVV10 single point on a slab in our DFT code, with a search for lower electronic states, 2 runs (64 to 67 atoms): 156 to 197 s each on 16 vCPUs (AMD EPYC).", "optB88-vdW single point on a slab in our DFT code, with a search for lower electronic states, 2 runs (64 to 67 atoms): 51 to 155 s each on 16 vCPUs (AMD EPYC, Intel Xeon).", "RPBE single point on a slab in our DFT code, with a search for lower electronic states, 2 runs (64 to 67 atoms): 42 to 164 s each on 16 vCPUs (AMD EPYC, Intel Xeon).", "searches for saddles and their ends with a learned potential, and not DFT (67 atoms): 7 s on one shared H100.", "rev-vdW-DF2 force constants of an adsorbate by finite differences in our DFT code (67 atoms): 243 s on 16 vCPUs (AMD EPYC)."]}